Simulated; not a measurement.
{"formula": "NpP2O7", "space_group": "Pa-3", "property": "relaxed structure and formation energy", "method": {"name": "r²SCAN", "program": "dft", "known_error": "On compounds of Pa to Cm in our tests, with or without rVV10, it missed over 50 measured formation enthalpies by 0.07 to 0.08 eV per atom and 147 volumes by 2.2% on average."}, "notes": ["A learned potential took the relaxation's first steps, and DFT finished it. No distortion of lower symmetry was looked for, except any that an order of spins or orbitals brings, so the crystal may be unstable against one.", "The values with spin–orbit coupling rest on a further run, with no atom moved and the spins started along c. All the others leave it out. With Pa to Cm we haven't tested the coupling's effect on the formation energy against measurement, and it can differ much between functionals and between programs.", "The hull is built from a list of measured and predicted phases of these elements, in the same method. Most of those were relaxed by a learned potential and then loosely by DFT, which in a few left the potential's cell as it was.", "In our tests the cohesive energies of Th to Cm missed by up to 1 eV per atom.", "A label such as O1 counts that element's sites, in the structure's order.", "The formation energy is relative to α-Np, black P (measured enthalpies usually start from red P or else from white P, which lies higher) and O₂ molecules.", "A partly filled 5f shell has several states in r²SCAN, and a calculation can end in one that is up to 0.1 eV per atom above the lowest, with another gap and another ranking of the magnetic orders.", "The moments on neptunium are the spins alone, without the orbital moment, which opposes the spin and is usually as large or larger. The real moments on neptunium, and their order, may be quite different, or they may vanish.", "Neptunium has no stable isotope, so this crystal is radioactive.", "With spin–orbit coupling a gap in r²SCAN is usually too narrow, so it needn't be nearer the real one than the gap without.", "r²SCAN can choose the wrong magnetic order, or give one to a crystal that really has none."], "caution": "Some of these results are doubtful; see the notes after them.", "values": {"formation_energy_eV_per_atom": -2.789, "energy_above_hull_meV_per_atom": 20, "cohesive_energy_eV_per_atom": 5.89, "band_gap_eV": 1.72, "gap_is_direct": false, "least_direct_gap_eV": 1.79, "density_g_per_cm3": 3.98, "volume_Å3_per_atom": 17.15, "magnetic_order": "ferromagnetic", "kind_of_order_is_decided_in_this_method": false, "net_moment_μB_per_formula_unit": 3.0, "formation_energy_with_spin_orbit_eV_per_atom": -2.791, "band_gap_with_spin_orbit_eV": 1.6, "dimensions_of_bonding": 3, "is_polar": false, "nearest_neighbours_Å": {"P–O": 1.51, "Np–O": 2.22}, "neighbours": {"Np": "6 O at 2.22 Å [NpO₆ octahedron]", "P": "4 O (3 at 1.51 and 1 at 1.57 Å)", "O1": "2 P at 1.57 Å (180° apart)", "O2": "1 P at 1.51 Å and 1 Np at 2.22 Å"}, "lowest_mixture_of_other_formulas": [{"formula": "NpP4O12", "space_group": "I422", "share_of_atoms": 0.567, "formation_energy_eV_per_atom": -2.564, "structure_is_by_analogy": true}, {"formula": "Np2O(PO4)2", "space_group": "Cmce", "share_of_atoms": 0.433, "formation_energy_eV_per_atom": -3.029, "structure_is_by_analogy": true}], "energy_above_that_mixture_meV_per_atom": -24}, "structure": {"cell": {"a": 8.819}, "sites": [["Np", "4a", 0, 0, 0], ["P", "8c", 0.3969, 0.3969, 0.3969], ["O", "4b", 0.5, 0.5, 0.5], ["O", "24d", 0.0552, 0.7345, 0.4255]], "relaxed_in": "r²SCAN", "before_relaxation": {"source": "a guess, made by putting other elements into another crystal's structure, and relaxing or resizing it with learned potentials", "space_group": "Pa-3", "cell": {"a": 8.825}, "sites": [["Np", "4a", 0, 0, 0], ["P", "8c", 0.3972, 0.3972, 0.3972], ["O", "4b", 0.5, 0.5, 0.5], ["O", "24d", 0.0578, 0.7355, 0.4292]]}}, "notes_on_the_results": {"notes": ["The lowest orders that were compared lie within 1 meV per magnetic atom of each other, so in this method the crystal would order only below about 10 K, if at all, unless other pairs of spins couple more strongly.", "Through its 6 O, Np shares corners with 6 P. Through its 4 O, P shares corners with 3 Np and 1 P (P–O–P 180°).", "The crystal lies 20 meV per atom above another structure of this formula, one built by analogy with a form of HfP₂O₇, in space group P2_1/c. That structure has a formation energy of −2.810 eV per atom and 16.4 Å³ per atom, and is listed with 40 atoms in its primitive cell. On its own mesh of k-points, that structure's gap is 1.8 eV in r²SCAN (a full calculation may find another magnetic order, and a gap that differs by about 1 eV).", "The relaxed crystal is itself among the listed phases, one built by analogy with a form of ThP₂O₇.", "The magnetic order is undecided, since the lowest states are too close to rank with confidence.", "The gap depends on the order: in r²SCAN and on the same k-points, another state, with opposed spins and no net moment, has a gap that is 0.11 eV wider.", "The band gap is indirect, from Γ to R. Both edges of the gap belong to the majority spin. The least direct gap within one spin lies at Γ. r²SCAN puts the filled 5f levels of neptunium too high and the empty ones too low, so the real gap may be much wider than r²SCAN's, as it was by 1.5 to 2 eV in our tests of three dioxides.", "Its band edges weren't searched for again with spin–orbit coupling, so its gap with that may be too wide."]}, "run_times": {"relaxation_and_ground_state": ["The learned potential PET-OMat, first guess at the structure, which DFT may not use (40 atoms): 9 s on 4 vCPUs (Intel Xeon).", "r²SCAN single point, 9 runs (spin-polarised): from 23 s (40 atoms, 3×3×3 k-mesh, light settings) to 30 min (80 atoms, 64 k-points) on 16 vCPUs, summing to 42 min.", "r²SCAN single point, 2 runs (40 atoms, light settings): 44 s (3×3×3 k-mesh) and 4.2 min (16 k-points, spin-polarised) on 4 vCPUs (Intel Xeon).", "r²SCAN relaxation (40 atoms, 54 k-points, spin-polarised, 6 steps): 6.0 min on 16 vCPUs (Intel Xeon).", "r²SCAN single point with band energies, 3 runs (40 atoms, spin-polarised): from 35 s (3×3×3 k-mesh, bands at 12 k-points) to 3.5 min (128 k-points, bands at 18 k-points) on 16 vCPUs, summing to 6.1 min.", "r²SCAN+SOC single point with band energies (40 atoms, 3×3×3 k-mesh, bands at 12 k-points): 16 min on 16 vCPUs (Intel Xeon).", "Together these used 19 vCPU-hours."]}}